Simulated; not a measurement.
{"formula": "La2NiCuBi4", "space_group": "P-4m2", "property": "Bader charges", "method": {"name": "r²SCAN+rVV10, with Bader's analysis of the density", "program": "our DFT code", "known_error": "In our tests on over 100 crystals, our DFT code's and VASP's mean charges of an element differed by 0.01 e in the median, and by about 0.3 e at most, in perchlorates, where our DFT code's match a calculation with all the electrons."}, "notes": ["Sites are numbered by element in the order of the structure's list, and are given only where an element's atoms differ by 0.05 e or more.", "A Bader charge is not an oxidation state: in a salt it's usually smaller, and in an alloy it also counts how the atoms share the space.", "Our own script averages the atoms' charges, and gives any maximum of the density on a bond between two like atoms of a non-metal or metalloid to those atoms.", "Electrons between the atoms, as in an electride, count as an atom's unless the density has a maximum there.", "The values leave out spin–orbit coupling."], "structure": {"cell": {"a": 4.575, "c": 9.975}, "sites": [["La", "2g", 0, 0.5, 0.2323], ["Ni", "1a", 0, 0, 0], ["Cu", "1b", 0.5, 0.5, 0], ["Bi", "1c", 0.5, 0.5, 0.5], ["Bi", "1d", 0, 0, 0.5], ["Bi", "2g", 0, 0.5, 0.8598]], "relaxed_in": "r²SCAN+rVV10", "starting_structure": "a calculated one from the Open Quantum Materials Database"}, "values": {"mean_charges_e": {"La": 1.45, "Ni": -0.37, "Cu": -0.19, "Bi": -0.59}, "charges_of_unlike_sites_e": {"Bi1": -0.55, "Bi2": -0.53, "Bi3": -0.63}, "mean_basin_volumes_Å3": {"La": 23.2, "Ni": 15.9, "Cu": 15.2, "Bi": 32.8}}, "ground_state": {"method": "r²SCAN+rVV10", "program": "our DFT code", "energy_above_hull_meV_per_atom": 24, "magnetic_order": "none"}, "run_times": {"this_property": ["Our DFT code, r²SCAN+rVV10 single point with Bader charges (8 atoms, 432 k-points): 52 s on 4 vCPUs (AMD EPYC)."]}}